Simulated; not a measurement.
{"formula": "Sr3IrZn", "space_group": "Pmmn", "property": "Bader charges", "method": {"name": "r²SCAN, with Bader's analysis of the density", "program": "our DFT code", "known_error": "In our tests on over 100 crystals, our DFT code's and VASP's mean charges of an element differed by 0.01 e in the median, and by about 0.3 e at most, in perchlorates, where our DFT code's match a calculation with all the electrons."}, "notes": ["Sites are numbered by element in the order of the structure's list, and are given only where an element's atoms differ by 0.05 e or more.", "A Bader charge is not an oxidation state: in a salt it's usually smaller, and in an alloy it also counts how the atoms share the space.", "Our own script averages the atoms' charges, and gives any maximum of the density on a bond between two like atoms of a non-metal or metalloid to those atoms.", "Electrons between the atoms, as in an electride, count as an atom's unless the density has a maximum there.", "The values leave out spin–orbit coupling."], "values": {"mean_charges_e": {"Sr": 1.17, "Ir": -2.39, "Zn": -1.13}, "charges_of_unlike_sites_e": {"Sr1": 1.11, "Sr2": 1.2}, "mean_basin_volumes_Å3": {"Sr": 24.4, "Ir": 44.7, "Zn": 41.8}}, "structure": {"origin_choice": 2, "cell": {"a": 4.51, "b": 9.996, "c": 7.091}, "sites": [["Sr", "2a", 0.25, 0.25, 0.255], ["Sr", "4e", 0.25, 0.0588, 0.7117], ["Ir", "2b", 0.25, 0.75, 0.443], ["Zn", "2b", 0.25, 0.75, 0.0961]], "relaxed_in": "r²SCAN", "starting_structure": "a calculated one from the Alexandria database"}, "ground_state": {"method": "r²SCAN", "program": "our DFT code", "energy_above_hull_meV_per_atom": 74, "magnetic_order": "none"}, "run_times": {"this_property": ["Our DFT code, r²SCAN single point with Bader charges (10 atoms, 288 k-points): 32 s on 4 vCPUs (AMD EPYC)."]}}